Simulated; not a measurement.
{"formula": "NbV2Al2", "space_group": "C2/m", "property": "orbital make-up of the electronic states", "method": {"name": "r²SCAN, with Löwdin's projections of the states", "program": "our DFT code", "known_error": "In our tests on 61 crystals, our DFT code and VASP agreed within 0.05 eV on a centre and 1 point on a share nine times in ten, but another choice of orbitals often changes a share by 10 to 60% of itself, and typically moves a centre by 0.1 eV, or by 0.3 for an early metal's d and 0.7 for a metal's p."}, "notes": ["Our DFT code projects the states on free atoms' orbitals, made orthogonal by Löwdin's method, and our own script averages over energy, so counts and shares are approximate.", "A shell's centre is the mean energy of the middle 80% of its filled states, over all its element's atoms, and its marks are the means around their 10% and 90% points. Its count includes its share of the bonds, so a formally empty shell has one too.", "Energies are from the Fermi level, and states are counted down to −17 eV. A shell may have gaps between its marks, so its centre is a mean and needn't be a level. Weight in a distant band can pull a mark far out, and the centre too.", "Densities of states are of both spins, and are converged to about 5%, except beside narrow peaks and in dips. Those at the Fermi level are averaged over about 0.1 eV, so beside a steep edge they take in its tail.", "The rest of the states lies in shells that aren't named, such as most elements' outer s, or in no orbital, as between the atoms. Most metals' empty p shells aren't projected on, so their neighbours' counts and shares take in part of that weight."], "caution": "The crystal's structure or ground state is in some doubt; see the notes after the results.", "values": {"filled_shells": {"Nb 4d": {"electrons_per_atom": 4.5, "centre_eV": -1.98, "lower_mark_eV": -4.4, "upper_mark_eV": -0.6}, "V 3d": {"electrons_per_atom": 3.9, "centre_eV": -1.38, "lower_mark_eV": -3.3, "upper_mark_eV": -0.4}, "Al 3p": {"electrons_per_atom": 2.3, "centre_eV": -2.98, "lower_mark_eV": -6.4, "upper_mark_eV": -0.7}}, "states_at_the_fermi_level_per_eV_per_atom": 0.44, "mean_states_per_eV_per_atom_in_ranges_from_the_fermi_level": {"−1.5 to 0 eV": 1.12, "−0.3 to 0 eV": 0.65, "0 to 0.3 eV": 0.48, "0 to 1.5 eV": 0.64}, "shares_at_the_fermi_level_percent": {"V 3d": 63, "Nb 4d": 20, "Al 3p": 11, "the rest": 6}, "states_at_the_fermi_level_per_eV_per_atom_of_its_element": {"Nb 4d": 0.44, "V 3d": 0.7, "Al 3p": 0.12}}, "structure": {"cell": {"a": 9.427, "b": 3.284, "c": 6.738, "beta": 133.1}, "sites": [["Nb", "2a", 0, 0, 0], ["V", "4i", 0.3917, 0, 0.6126], ["Al", "4i", 0.1826, 0, 0.7751]], "relaxed_in": "r²SCAN", "starting_structure": "a calculated one from the Alexandria database"}, "ground_state": {"method": "r²SCAN", "program": "our DFT code", "energy_above_hull_meV_per_atom": 129, "magnetic_order": "antiferromagnetic", "kind_of_order_is_decided_in_this_method": false}, "notes_on_the_results": {"notes": ["Within 1.5 eV of the Fermi level the density of states, per eV and atom and averaged over about 0.1 eV, is highest (1.44) at −1.30 eV. It stays above half of that from −1.93 to −0.18 eV, which reaches beyond those 1.5 eV. Within 1.5 eV of the Fermi level it is lowest (0.42) at +0.05 eV.", "The remaining notes are on the crystal's structure and ground state.", "The magnetic order is undecided, since the lowest states are too close to rank with confidence. Only some starts reach its moments, and DFT often gives such a metal moments that the real one lacks, so this one's may not be real."]}, "run_times": {"this_property": ["Our DFT code, r²SCAN single point with density of states (5 atoms, 12×12×12 k-mesh, 22×22×22 k-mesh for the density of states, spin-polarised): 2.8 min on 16 vCPUs (AMD EPYC)."]}}